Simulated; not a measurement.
{"formula": "Ca2CoC", "space_group": "I-42d", "property": "Bader charges", "method": {"name": "r²SCAN, with Bader's analysis of an all-electron density by linearised augmented plane waves (LAPW), on the structure that was relaxed by PAW", "program": "The DFT code, after a first analysis in the DFT code", "known_error": "LAPW is used since a first analysis by PAW showed a very flat density between the atoms. There a small change of the density can create, remove or multiply the electrons outside the atoms, and the DFT code warns that even a small error or strain can change an atom's charge by over 1 e. We give no figure for LAPW's own error, and these values are for one functional, one volume and one k-mesh, and for its default basis. A larger basis can still change or remove a faint maximum."}, "notes": ["Sites are numbered by element in the order of the structure's list, and are given only where an element's atoms differ by 0.05 e or more.", "A range is over the atoms of one site, which the magnetic order or its distortion makes unlike.", "A Bader charge is not an oxidation state: in a salt it's usually smaller, and in an alloy it also counts how the atoms share the space.", "Our own script averages the atoms' charges, and gives any maximum of the density on a bond between two like atoms of a non-metal or metalloid to those atoms.", "Electrons between the atoms, as in an electride, count as an atom's unless the density has a maximum there.", "The remaining notes are on the crystal's structure and ground state.", "r²SCAN puts the magnetic metals Cr, Fe and Co too low in energy beside many of their compounds, so one that has been made can seem unstable, most of all where that element is among its competing phases.", "r²SCAN can give a metal moments that are too large, or that the real one lacks, and can choose the wrong order."], "caution": "The crystal's structure or ground state is in some doubt; see the notes after the results.", "structure": {"cell": {"a": 9.94, "c": 3.616}, "sites": [["Ca", "8d", 0.4521, 0.25, 0.125], ["Co", "4a", 0, 0, 0], ["C", "4b", 0, 0, 0.5]], "relaxed_in": "r²SCAN", "starting_structure": "a calculated one from the Alexandria database"}, "values": {"mean_charges_e": {"Ca": 1.22, "Co": -0.71, "C": -1.69}, "charges_of_unlike_sites_e": {"Ca": {"from": 1.19, "to": 1.27}}, "mean_basin_volumes_Å3": {"Ca": 19.3, "Co": 30.9, "C": 18.6}, "electrons_outside_the_atoms_per_formula_unit": 0.05}, "ground_state": {"method": "r²SCAN", "program": "dft", "energy_above_hull_meV_per_atom": 84, "magnetic_order": "antiferromagnetic"}, "notes_on_the_results": {"notes": ["The density has maxima away from the nuclei, whose 0.05 electrons per formula unit belong to no atom.", "Those maxima are faint: on the way to a nearby nucleus the density falls by at most 0.2%. The charges of a formula unit's atoms add up to the electrons outside the atoms, and so depend on them too.", "No other run in this record confirms LAPW's figures.", "The LAPW run was spin-polarised, and its cell of 16 atoms ended with an absolute magnetisation of 7.92 μB, for the first analysis's 7.78.", "The remaining notes are on the crystal's structure and ground state.", "In its magnetic order, a distortion strains the crystal by up to 0.8% and shifts atoms by up to 0.04 Å, which is averaged out in the structure that is given."]}, "run_times": {"this_property": ["r²SCAN single point with Bader charges (16 atoms, 288 k-points, spin-polarised): 3.8 min on 16 vCPUs (Intel Xeon).", "r²SCAN all-electron LAPW single point with Bader charges (16 atoms, 288 k-points, spin-polarised): 38 min on 16 vCPUs (Intel Xeon).", "Together these used 11 vCPU-hours."]}}